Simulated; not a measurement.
{"formula": "Ag2MnGeSe4", "space_group": "Pmn2_1", "property": "orbital make-up of the electronic states", "method": {"name": "r²SCAN+rVV10, with Löwdin's projections of the states", "program": "our DFT code", "known_error": "In our tests on 61 crystals, our DFT code and VASP agreed within 0.05 eV on a centre and 1 point on a share nine times in ten, but another choice of orbitals often changes a share by 10 to 60% of itself, and typically moves a centre by 0.1 eV, or by 0.3 for an early metal's d and 0.7 for a metal's p."}, "notes": ["Our DFT code projects the states on free atoms' orbitals, made orthogonal by Löwdin's method, and our own script averages over energy, so counts and shares are approximate.", "A shell's centre is the mean energy of the middle 80% of its filled states, over all its element's atoms, and its marks are the means around their 10% and 90% points. Its count includes its share of the bonds, so a formally empty shell has one too.", "Energies are from the valence-band top, and states are counted down to −12 eV, or −17 for Ge 4s, Ge 4p and Se 4p. A shell may have gaps between its marks, so its centre is a mean and needn't be a level. Weight in a distant band can pull a mark far out, and the centre too.", "The shares of the highest filled and the lowest empty state are means over any states that are degenerate with them. Those within 0.3 eV can differ, since a flatter band nearby can outweigh that state.", "These states are calculated without spin–orbit coupling, which would split Se 4p.", "The remaining notes are on the crystal's structure and ground state.", "Without a U, the gap in r²SCAN+rVV10 of a compound with moments on an open d shell can be several times too narrow.", "r²SCAN+rVV10 can choose the wrong magnetic order, or give one to a crystal that really has none."], "caution": "Some of these results are doubtful; see the notes after them.", "structure": {"cell": {"a": 7.997, "b": 7.3, "c": 6.848}, "sites": [["Ag", "4b", 0.2604, 0.1837, 0], ["Mn", "2a", 0, 0.6494, 0.0327], ["Ge", "2a", 0, 0.3285, 0.5226], ["Se", "2a", 0, 0.3347, 0.1767], ["Se", "2a", 0, 0.6238, 0.6628], ["Se", "4b", 0.2417, 0.1625, 0.6229]], "relaxed_in": "r²SCAN+rVV10", "starting_structure": "a calculated one from the Materials Project"}, "values": {"filled_shells": {"Ag 4d": {"electrons_per_atom": 9.8, "centre_eV": -3.45, "lower_mark_eV": -4.5, "upper_mark_eV": -1.6}, "Mn 3d": {"electrons_per_atom": 5.3, "centre_eV": -3.07, "lower_mark_eV": -4.3, "upper_mark_eV": -1.3}, "Ge 4s": {"electrons_per_atom": 1.3, "centre_eV": -10.03, "lower_mark_eV": -14.4, "upper_mark_eV": -6.8}, "Ge 4p": {"electrons_per_atom": 2.2, "centre_eV": null, "lower_mark_eV": null, "upper_mark_eV": -2.2}, "Se 4p": {"electrons_per_atom": 4.7, "centre_eV": -3.06, "lower_mark_eV": -5.4, "upper_mark_eV": -0.7}}, "shares_within_0.3_eV_of_the_valence_band_top_percent": {"Se 4p": 70, "Ag 4d": 19, "Mn 3d": 7, "Ge 4p": 1, "the rest": 3}, "shares_within_0.3_eV_of_the_conduction_band_bottom_percent": {"Se 4p": 30, "Ge 4s": 18, "Mn 3d": 10, "Ag 4d": 2, "Ge 4p": 1, "the rest": 40}, "shares_of_the_highest_filled_state_percent": {"Se 4p": 70, "Ag 4d": 19, "Mn 3d": 9, "the rest": 2}, "shares_of_the_lowest_empty_state_percent": {"Se 4p": 22, "Ge 4s": 18, "Mn 3d": 4, "Ag 4d": 1, "Ge 4p": 1, "the rest": 54}}, "ground_state": {"method": "r²SCAN+rVV10", "program": "our DFT code", "energy_above_hull_meV_per_atom": 21, "magnetic_order": "antiferromagnetic"}, "notes_on_the_results": {"notes": ["Part of Ge 4p lies far down, among the s bands, which pull its lower mark down to −13.3 eV, and can pull its centre too, which comes out at −6.07 eV, so neither is given as a value.", "The rest of the states lies in shells that aren't named, such as most elements' outer s, or in no orbital, as between the atoms. At the conduction-band bottom it is so large that the named shells are a poor description. Most metals' empty p shells aren't projected on, so their neighbours' counts and shares take in part of that weight."]}, "run_times": {"this_property": ["Our DFT code, r²SCAN+rVV10 single point with density of states (32 atoms, 36 k-points, 288-point k-mesh for the density of states, spin-polarised): 10 min on 16 vCPUs (AMD EPYC)."]}}